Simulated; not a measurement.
{"series": "Permittivity and gap: perovskite SrTiO₃ with 1 M for Ti in 4 formula units, as a (001) film at +3% biaxial strain", "what_changes": "M", "about": "These values are gathered from the members' own records, and the series may have further members that aren't given here. A pair of members is compared in the methods that have both. The methods disagree on it if two put it in opposite orders, each by more than any stated margin, and it's otherwise too close to tell if one is within that margin. Signs are counted likewise. A percentage is null where the mean size is within the margin. Agreement between methods doesn't show that they're right.", "quantities": [{"quantity": "1000 over the static permittivity normal to the film", "methods_and_checks": ["DFT in VASP at 0 K, in small ordered cells, from structures that the learned potential PET-MAD proposed. Each functional has its own relaxations. A ferroelectric cell's permittivity is that of one frozen domain. So a dopant or strain that makes it more polar can lower it here, and yet raise it at room temperature, by bringing the Curie point nearer. No such permittivity has a check against measurements. Of the checks against measurements that bear on such cells, r²SCAN+rVV10 passed 2 and missed 4, as the members' records say. It missed the check of changes with doping and alloying. A doped cell is one arrangement in one shape of cell, either of which can decide the sign of a change. Undoped SrTiO₃ is slightly ferroelectric here in r²SCAN+rVV10 and PBEsol, but not in the LDA, so a change that undoes this can raise its permittivity. The real crystal isn't polar even when cold, because of its ions' quantum motion, which is left out here."]}, {"quantity": "1000 over the mean static permittivity", "methods_and_checks": ["DFT in VASP at 0 K, in small ordered cells, from structures that the learned potential PET-MAD proposed. Each functional has its own relaxations. A ferroelectric cell's permittivity is that of one frozen domain. So a dopant or strain that makes it more polar can lower it here, and yet raise it at room temperature, by bringing the Curie point nearer. No such permittivity has a check against measurements. Of the checks against measurements that bear on such cells, r²SCAN+rVV10 passed 2 and missed 4, as the members' records say. It missed the check of changes with doping and alloying. A doped cell is one arrangement in one shape of cell, either of which can decide the sign of a change. Undoped SrTiO₃ is slightly ferroelectric here in r²SCAN+rVV10 and PBEsol, but not in the LDA, so a change that undoes this can raise its permittivity. The real crystal isn't polar even when cold, because of its ions' quantum motion, which is left out here."]}, {"quantity": "the permittivity between fields of ±1 MV/cm normal to the film", "methods_and_checks": ["DFT in VASP at 0 K, in small ordered cells, from structures that the learned potential PET-MAD proposed. Each functional has its own relaxations. Of the checks against measurements that bear on such cells, r²SCAN+rVV10 passed none and missed 1, as the members' records say. A doped cell is one arrangement in one shape of cell, either of which can decide the sign of a change."], "agreement": {"margin": 3.3, "all methods": {"on_each_pair's_order": {"agree": 1, "disagree": 0}}}}, {"quantity": "the gap, in eV", "methods_and_checks": ["DFT in VASP at 0 K, in small ordered cells, from structures that the learned potential PET-MAD proposed. Each functional has its own relaxations, but for the hybrids and any G₀W₀, which are on the r²SCAN+rVV10 structures. Of the checks against measurements that bear on such cells, HSE06 passed 1 and missed none, as the members' records say. A doped cell is one arrangement in one shape of cell, either of which can decide the sign of a change."], "agreement": {"margin": 0.02, "all methods": {"on_each_pair's_order": {"agree": 0, "disagree": 0, "too_close_to_tell": 1}}}}]}